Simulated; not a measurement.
{"formula": "CeFe4P12", "space_group": "Im-3", "property": "the elastic constants, and the bulk, shear and Young's moduli", "method": {"name": "small strains, starting from the crystal as relaxed in MS2", "program": "VASP 6.6.1", "run_in": "MS2", "as_run": ["VASP strained the relaxed crystal, in MS2."], "in_general": "The cell is strained slightly along each independent direction, its atoms are relaxed, and the elastic constants are read from the stresses, in the ground state's own method and magnetic order. The moduli are Hill's means for a dense polycrystal at 0 K. They say how a perfect crystal gives at first, and nothing of when it yields or breaks. Our DFT code, VASP or ABINIT gives the forces and stresses, and our own scripts fit the constants to them. Outside our DFT code they also relax the atoms, and they correct VASP's stress for its cutoff."}, "notes": ["VASP strained the relaxed crystal, in MS2."], "structure": {"cell": {"a": 7.746}, "sites": [["Ce", "2a", 0, 0, 0], ["Fe", "8c", 0.25, 0.25, 0.25], ["P", "24g", 0, 0.148, 0.3533]], "relaxed_in": "MS2", "starting_structure": "a calculated one from the Materials Project"}, "values": {"bulk_modulus_in_GPa": null, "shear_modulus_in_GPa": null, "Young's_modulus_in_GPa": null}, "notes_on_the_results": {"notes": ["Stiffness: no result. A strained cell's calculation didn't finish."]}, "run_times": {"this_calculation": ["The learned potential PET-OMat, finite-difference Hessian to precondition DFT's relaxation (17 atoms): 8 s on 4 vCPUs (Intel Xeon).", "VASP, MS2 relaxation in a fixed cell for the elastic constants, unfinished (17 atoms, 9×9×9 k-mesh, spin-polarised): 5.0 h on 32 vCPUs (AMD EPYC).", "Together these used 160 vCPU-hours."]}}